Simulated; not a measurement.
{"material": "amorphous Zr₀.₆Mg₀.₄O₁.₃₇N₀.₁₅ on InGaAs₂", "family": "amorphous insulators on silicon, germanium and other cubic channels", "design": {"channel": "InGaAs2", "host": "Zr", "guest": "Mg", "share": 0.4, "nitrogen": 0.1}, "what": "one cell of amorphous Zr₀.₆Mg₀.₄O₁.₃₇N₀.₁₅", "formula": "Mg17Zr26N6O60", "method": "Quenched from the melt with the learned potential PET-MAD, which also gave the vibrations, and relaxed with its cell in r²SCAN (our DFT code). The gap with vibrations is from one snapshot, so its difference from the gap at rest is noisy. A gap is at Γ. It passes over one filled level for every 20 anions, and up to as many empty ones that are spread over fewer than ten atoms. The optical permittivity is from r²SCAN in VASP.", "check_against_measurements": {"summary": "This method failed its check, against internal photoemission from one group on 12 channels and photoemission from seven groups on silicon. Between channels, a change in the insulator's conduction edge over the channel's valence edge was 0.68 eV off (root mean square), where 0.5 was allowed and predicting no change gives 0.70. A change of insulator was 0.69 eV off for electrons, against 0.64, and 0.87 for holes, against 0.92. Without silica, both were about twice as far off as predicting no change. Against internal photoemission, the conduction edges of insulators other than silica lay 0.5 eV too low on silicon, on average, and 0.5 eV too high on germanium. Barriers for holes were 0.7 eV too high on average, and Al₂O₃'s and HfO₂'s on silicon 0.9 to 2.3 eV too high. Nine of the alloy channels weren't compared, SiGe among them. The channel's gap, which the barrier for electrons subtracts, is unchecked, as are the density, the permittivity and the bonds.", "properties": {}}, "caveats": ["By our own rule, a cell is partly crystallised if its cations' strongest Bragg peak is over half a perfect crystal's. Glassy ones have 0.15 to 0.4 of it, and some lie between.", "The hybrid's gaps of these glasses can miss those of real films by about 2 eV either way. Silica's is 9.9 eV against a measured 8.9 (Afanas'ev and Stesmans, 2000)."], "quench_ps": 13.8, "partly_crystallised": false, "density_g_cm3": 4.6, "optical_permittivity_zz": 4.208, "gap_ev": {"r2scan": 3.706, "hse06": 4.58, "dielectric_dependent_pbe0": 5.229, "dielectric_dependent_pbe0_with_vibrations": 4.849}, "cations": {"Mg": {"anions_around": 4.706, "median_bond_angstrom": 2.039}, "Zr": {"anions_around": 6.115, "median_bond_angstrom": 2.137}}, "largest_force_left_ev_angstrom": 0.024, "structure_from_learned_potential": {"lattice_angstrom": [[11.139, 0.0, 0.0], [0.0, 11.139, 0.0], [0.0, 0.0, 11.139]], "sites_fractional": [["Mg", 0.7862, 0.604, 0.4925], ["O", 0.4333, 0.8526, 0.9567], ["Zr", 0.8688, 0.3428, 0.5736], ["O", 0.0429, 0.9139, 0.179], ["O", 0.3326, 0.0982, 0.0466], ["O", 0.2403, 0.6353, 0.1081], ["O", 0.0683, 0.0257, 0.5535], ["O", 0.5102, 0.2443, 0.358], ["O", 0.974, 0.6751, 0.1512], ["Mg", 0.9622, 0.0082, 0.0365], ["O", 0.44, 0.3204, 0.8805], ["O", 0.5347, 0.5741, 0.9827], ["O", 0.97, 0.2858, 0.4323], ["O", 0.34, 0.0574, 0.3042], ["Mg", 0.2857, 0.4188, 0.5795], ["Zr", 0.8725, 0.8957, 0.6024], ["O", 0.1112, 0.5401, 0.7182], ["O", 0.5501, 0.9718, 0.227], ["Zr", 0.1164, 0.7642, 0.066], ["Mg", 0.7709, 0.4489, 0.8209], ["Zr", 0.1438, 0.3154, 0.3497], ["O", 0.7961, 0.0313, 0.1123], ["O", 0.5991, 0.4465, 0.7298], ["O", 0.4587, 0.0108, 0.785], ["O", 0.3669, 0.5462, 0.6816], ["O", 0.9062, 0.1713, 0.9442], ["O", 0.1692, 0.3599, 0.9707], ["Mg", 0.215, 0.4618, 0.1112], ["O", 0.2334, 0.686, 0.5684], ["Zr", 0.3067, 0.9711, 0.8891], ["O", 0.1469, 0.463, 0.4661], ["O", 0.7821, 0.7472, 0.5911], ["N", 0.7732, 0.4874, 0.345], ["O", 0.2831, 0.3566, 0.2383], ["Zr", 0.8042, 0.7261, 0.0213], ["Zr", 0.2391, 0.6624, 0.7637], ["Zr", 0.4174, 0.6916, 0.0441], ["O", 0.7957, 0.6349, 0.8544], ["O", 0.3298, 0.6089, 0.9009], ["O", 0.6636, 0.8216, 0.9935], ["O", 0.5501, 0.0157, 0.4917], ["Zr", 0.192, 0.0386, 0.1774], ["O", 0.6748, 0.1163, 0.8764], ["Mg", 0.2901, 0.2418, 0.921], ["Zr", 0.5783, 0.2657, 0.7893], ["O", 0.1492, 0.9242, 0.9714], ["O", 0.7712, 0.29, 0.7264], ["O", 0.0596, 0.4091, 0.1952], ["N", 0.8705, 0.9233, 0.3999], ["Zr", 0.8725, 0.1369, 0.7607], ["Mg", 0.4562, 0.5005, 0.8332], ["O", 0.2754, 0.8647, 0.1661], ["Zr", 0.6375, 0.6261, 0.2729], ["Zr", 0.4326, 0.6522, 0.5373], ["Mg", 0.6722, 0.1422, 0.5134], ["O", 0.2375, 0.3184, 0.7137], ["O", 0.683, 0.3467, 0.9364], ["Zr", 0.181, 0.1625, 0.6479], ["Zr", 0.9441, 0.0963, 0.4255], ["O", 0.3031, 0.0291, 0.581], ["Mg", 0.6265, 0.4528, 0.0603], ["N", 0.8337, 0.0945, 0.5827], ["O", 0.0295, 0.787, 0.6276], ["Zr", 0.0022, 0.3058, 0.0375], ["Zr", 0.969, 0.7994, 0.3095], ["N", 0.898, 0.5139, 0.6174], ["N", 0.4809, 0.71, 0.2226], ["O", 0.5108, 0.74, 0.6697], ["Zr", 0.695, 0.3176, 0.2984], ["Mg", 0.6811, 0.7172, 0.7299], ["O", 0.9484, 0.4256, 0.8956], ["O", 0.5686, 0.4531, 0.2279], ["Mg", 0.461, 0.1298, 0.1858], ["O", 0.6044, 0.6361, 0.4516], ["O", 0.2319, 0.8535, 0.7521], ["O", 0.0084, 0.2456, 0.6956], ["Zr", 0.7414, 0.2033, 0.0399], ["Mg", 0.429, 0.3984, 0.3165], ["Zr", 0.5992, 0.9474, 0.8839], ["Mg", 0.0501, 0.8574, 0.8265], ["Mg", 0.9653, 0.5883, 0.8122], ["Mg", 0.5616, 0.3951, 0.5609], ["O", 0.1031, 0.134, 0.3181], ["O", 0.2604, 0.2497, 0.4878], ["O", 0.7046, 0.319, 0.4903], ["Zr", 0.7269, 0.9667, 0.261], ["Mg", 0.5079, 0.9163, 0.6312], ["O", 0.38, 0.8238, 0.4643], ["O", 0.9519, 0.636, 0.3931], ["Zr", 0.1952, 0.8736, 0.5491], ["O", 0.7609, 0.7805, 0.232], ["N", 0.833, 0.3287, 0.1485], ["O", 0.5179, 0.2268, 0.6165], ["O", 0.1255, 0.8289, 0.392], ["Mg", 0.0984, 0.3817, 0.798], ["Zr", 0.4137, 0.1324, 0.4668], ["O", 0.9348, 0.8387, 0.9794], ["O", 0.6017, 0.2228, 0.1453], ["O", 0.0924, 0.6944, 0.8911], ["Zr", 0.4104, 0.8647, 0.2876], ["O", 0.4261, 0.4704, 0.4748], ["O", 0.9292, 0.9662, 0.7694], ["Zr", 0.0546, 0.5992, 0.5437], ["Zr", 0.8966, 0.5063, 0.2208], ["O", 0.7555, 0.5707, 0.1151], ["O", 0.7615, 0.1353, 0.3428], ["O", 0.6767, 0.899, 0.7373], ["O", 0.2173, 0.1125, 0.8166], ["O", 0.081, 0.1456, 0.0825]]}, "structure_after_r2scan": {"lattice_angstrom": [[11.195, -0.105, -0.072], [-0.105, 11.074, -0.045], [-0.072, -0.045, 11.151]], "sites_fractional": [["Mg", 0.7883, 0.6072, 0.4921], ["O", 0.4335, 0.8562, 0.958], ["Zr", 0.8693, 0.3398, 0.5771], ["O", 0.0437, 0.9135, 0.1768], ["O", 0.3333, 0.1006, 0.05], ["O", 0.2413, 0.6361, 0.1053], ["O", 0.0649, 0.0216, 0.5502], ["O", 0.5086, 0.2403, 0.3549], ["O", 0.9744, 0.6736, 0.1475], ["Mg", 0.9601, 0.0083, 0.0369], ["O", 0.4388, 0.3203, 0.8828], ["O", 0.5311, 0.573, 0.9847], ["O", 0.9708, 0.2861, 0.4349], ["O", 0.3391, 0.0553, 0.3063], ["Mg", 0.2881, 0.4175, 0.5781], ["Zr", 0.8868, 0.8992, 0.5957], ["O", 0.1097, 0.5401, 0.7165], ["O", 0.5501, 0.9712, 0.2306], ["Zr", 0.1179, 0.7636, 0.064], ["Mg", 0.7684, 0.4478, 0.8227], ["Zr", 0.1435, 0.3172, 0.3495], ["O", 0.7924, 0.0274, 0.1065], ["O", 0.5964, 0.4444, 0.7323], ["O", 0.4636, 0.0229, 0.7938], ["O", 0.3662, 0.5481, 0.6795], ["O", 0.9067, 0.1717, 0.9445], ["O", 0.1692, 0.3609, 0.9723], ["Mg", 0.2135, 0.4636, 0.1151], ["O", 0.2346, 0.6859, 0.5681], ["Zr", 0.3087, 0.975, 0.8876], ["O", 0.1499, 0.4651, 0.4652], ["O", 0.7867, 0.7536, 0.5931], ["N", 0.7721, 0.4864, 0.3431], ["O", 0.2818, 0.3567, 0.2392], ["Zr", 0.8044, 0.7224, 0.0193], ["Zr", 0.2385, 0.6637, 0.7616], ["Zr", 0.4179, 0.6925, 0.043], ["O", 0.7952, 0.6341, 0.8521], ["O", 0.3298, 0.6108, 0.8977], ["O", 0.6619, 0.815, 0.9974], ["O", 0.5459, 0.017, 0.4983], ["Zr", 0.1943, 0.0389, 0.1749], ["O", 0.6802, 0.1174, 0.873], ["Mg", 0.2896, 0.2426, 0.9295], ["Zr", 0.573, 0.2624, 0.7908], ["O", 0.1537, 0.9248, 0.9724], ["O", 0.767, 0.2892, 0.7247], ["O", 0.0594, 0.4116, 0.1966], ["N", 0.8721, 0.9235, 0.3943], ["Zr", 0.8618, 0.1331, 0.7625], ["Mg", 0.4544, 0.5009, 0.8311], ["O", 0.2739, 0.8642, 0.1663], ["Zr", 0.6353, 0.6254, 0.2715], ["Zr", 0.4332, 0.6528, 0.5361], ["Mg", 0.6765, 0.1362, 0.5058], ["O", 0.2326, 0.3218, 0.7121], ["O", 0.6818, 0.3459, 0.9375], ["Zr", 0.1763, 0.1645, 0.6498], ["Zr", 0.9466, 0.0976, 0.4194], ["O", 0.2992, 0.0322, 0.5832], ["Mg", 0.6195, 0.4499, 0.0589], ["N", 0.8352, 0.0924, 0.5809], ["O", 0.0354, 0.7835, 0.6267], ["Zr", 0.0039, 0.3064, 0.0375], ["Zr", 0.9696, 0.7988, 0.3049], ["N", 0.8977, 0.5139, 0.616], ["N", 0.4798, 0.7096, 0.2231], ["O", 0.5143, 0.7407, 0.6672], ["Zr", 0.6936, 0.3164, 0.2979], ["Mg", 0.6848, 0.7222, 0.7291], ["O", 0.9486, 0.4276, 0.8973], ["O", 0.5667, 0.4503, 0.2273], ["Mg", 0.4635, 0.1304, 0.1941], ["O", 0.607, 0.6381, 0.4495], ["O", 0.2355, 0.8559, 0.7524], ["O", 0.0039, 0.2444, 0.7004], ["Zr", 0.7433, 0.2042, 0.0393], ["Mg", 0.4293, 0.396, 0.3175], ["Zr", 0.5991, 0.9483, 0.8963], ["Mg", 0.0519, 0.8595, 0.8276], ["Mg", 0.964, 0.5889, 0.8072], ["Mg", 0.5649, 0.3946, 0.5621], ["O", 0.1023, 0.1345, 0.3165], ["O", 0.2581, 0.2498, 0.4882], ["O", 0.7044, 0.3151, 0.4895], ["Zr", 0.7269, 0.9626, 0.2559], ["Mg", 0.5158, 0.9203, 0.6413], ["O", 0.3774, 0.8224, 0.4631], ["O", 0.9521, 0.6359, 0.3917], ["Zr", 0.1976, 0.873, 0.5477], ["O", 0.7636, 0.7769, 0.2307], ["N", 0.8356, 0.3271, 0.1509], ["O", 0.5084, 0.231, 0.6165], ["O", 0.1252, 0.8265, 0.391], ["Mg", 0.0968, 0.3829, 0.7995], ["Zr", 0.4119, 0.1343, 0.4733], ["O", 0.9342, 0.8381, 0.9761], ["O", 0.6041, 0.2189, 0.1428], ["O", 0.0936, 0.6961, 0.8887], ["Zr", 0.4077, 0.8648, 0.289], ["O", 0.4295, 0.469, 0.4752], ["O", 0.9328, 0.967, 0.7665], ["Zr", 0.0563, 0.5986, 0.5413], ["Zr", 0.8947, 0.5057, 0.2197], ["O", 0.7533, 0.567, 0.1129], ["O", 0.7628, 0.1325, 0.3396], ["O", 0.6695, 0.8995, 0.7498], ["O", 0.2179, 0.1148, 0.8173], ["O", 0.0821, 0.1464, 0.0825]]}, "run_times": ["r²SCAN and HSE06 on the channel's crystal in our DFT code (8 atoms): 279 s on 16 vCPUs (AMD EPYC).", "melt, quench and vibrations of the glass with PET-MAD, 6 runs (109 atoms): 969 to 1,098 s each on 4 vCPUs (Intel Xeon).", "r²SCAN relaxation of the glass in our DFT code, 6 runs (109 atoms): 241 to 505 s each on 16 vCPUs (AMD EPYC, Intel Xeon).", "levels of the glass in our DFT code, once with HSE06 and twice with dielectric-dependent PBE0, 6 runs (109 atoms): 255 to 467 s each on 16 vCPUs (AMD EPYC, Intel Xeon).", "melt and quench of the insulator on the channel with PET-MAD, 10 runs (251 atoms): 549 to 1,297 s each on 16 vCPUs (AMD EPYC, Intel Xeon).", "r²SCAN relaxation of the stack in our DFT code, 10 runs (251 atoms): 328 to 954 s each on 16 vCPUs (AMD EPYC, Intel Xeon)."]}